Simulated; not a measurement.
{"formula": "MnRhIr2", "space_group": "I4/mmm", "property": "altermagnetism and spin splitting", "method": {"name": "r²SCAN", "program": "dft", "known_error": "Its classing of a given order agreed with a second analysis for all 137 antiferromagnets in our tests, so it is as sure as the calculated order and structure."}, "notes": ["The values leave out spin–orbit coupling.", "The remaining notes are on the crystal's structure and ground state.", "r²SCAN can give a metal moments that are too large, or that the real one lacks, and can choose the wrong order."], "values": {"is_altermagnet": false, "largest_spin_moment_within_a_sphere_μB": 3.57}, "structure": {"cell": {"a": 3.809, "c": 7.643}, "sites": [["Mn", "2a", 0, 0, 0], ["Rh", "2b", 0, 0, 0.5], ["Ir", "4d", 0, 0.5, 0.25]], "relaxed_in": "r²SCAN", "starting_structure": "a calculated one from the Alexandria database"}, "ground_state": {"method": "r²SCAN", "program": "dft", "energy_above_hull_meV_per_atom": 21, "magnetic_order": "antiferromagnetic"}, "notes_on_the_results": {"notes": ["In the calculated order, spins are parallel out to 3.81 Å, and opposed in all of the Mn–Mn pairs at 4.68 Å and in none at 5.39 Å. The real crystal's pattern can be another.", "It isn't an altermagnet, since a translation takes one spin's atoms to the other's, which makes the two spins' bands the same at every k-point. None of the orders that were searched is one."]}}